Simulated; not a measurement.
{"formula": "LaSc5Zn6", "space_group": "Immm", "property": "relaxed structure and formation energy", "method": {"name": "r²SCAN", "program": "dft", "known_error": "On alloys and other crystals with few anions or none in our tests, it missed measured formation enthalpies by 0.05 eV per atom and volumes by 1.5% on average. Its competing phases and elements may have used any of our builds. Put on one zero, their energies agreed within 0.13 meV per atom in nine of ten, but about one magnetic run in fifty ended in another state."}, "notes": ["A learned potential took the relaxation's first steps, and DFT finished it. No distortion of lower symmetry was looked for, except any that an order of spins or orbitals brings, so the crystal may be unstable against one.", "The hull is built from a list of measured and predicted phases of these elements, in the same method. Most of those were relaxed by a learned potential and then loosely by DFT, which in a few left the potential's cell as it was.", "In our tests the cohesive energies of 22 transition metals missed by 0.4 eV per atom on average, and a compound carries its elements' errors in proportion.", "The states at the Fermi level are averaged over about 0.1 eV.", "A label such as Sc1 counts that element's sites, in the structure's order.", "The formation energy is relative to double hcp La, hcp Sc (ferromagnetic in r²SCAN, unlike the real metal; the moments lower that metal by about 40 meV per Sc atom) and hcp Zn.", "Our list of phases has no other structure of this formula, so none was compared."], "caution": "Some of these results are doubtful; see the notes after them.", "values": {"formation_energy_eV_per_atom": -0.342, "energy_above_hull_meV_per_atom": 52, "cohesive_energy_eV_per_atom": 3.08, "band_gap_eV": 0.0, "states_at_fermi_level_per_eV_per_atom": 0.87, "unenhanced_sommerfeld_coefficient_mJ_per_K2_per_mol_of_atoms": 2.06, "density_g_per_cm3": 5.29, "volume_Å3_per_atom": 19.78, "magnetic_order": "ferromagnetic", "kind_of_order_is_decided_in_this_method": false, "net_moment_μB_per_formula_unit": 0.88, "dimensions_of_bonding": 3, "is_polar": false, "nearest_neighbours_Å": {"Sc–Zn": 2.81, "La–Zn": 3.1}, "neighbours": {"La": "8 Zn (4 at 3.10 and 4 at 3.14 Å) and 6 Sc (4 at 3.34 and 2 at 3.42 Å)", "Sc1": "8 Zn (4 at 2.81 and 4 at 2.97 Å), 2 La at 3.42 Å and 4 Sc at 3.44 Å", "Sc2": "8 Zn (2 at 2.86, 4 at 2.87 and 2 at 2.90 Å) and 6 Sc (2 at 3.42, 2 at 3.43 and 2 at 3.44 Å)", "Sc3": "8 Zn (2 at 2.84, 2 at 3.04 and 4 at 3.05 Å), 2 La at 3.34 Å and 4 Sc (2 at 3.42 and 2 at 3.43 Å)", "Zn1": "6 Sc (2 at 2.81, 2 at 2.86 and 2 at 3.04 Å), 1 Zn at 2.93 Å and 2 La at 3.10 Å", "Zn2": "7 Sc at 2.84 to 3.05 Å, 3 Zn (1 at 3.13 and 2 at 3.24 Å) and 1 La at 3.14 Å"}, "lowest_mixture_of_other_formulas": [{"formula": "ScZn", "space_group": "Pm-3m", "share_of_atoms": 0.833, "formation_energy_eV_per_atom": -0.407, "structure_is_from": "the Materials Project"}, {"formula": "LaZn", "space_group": "Pm-3m", "share_of_atoms": 0.167, "formation_energy_eV_per_atom": -0.329, "structure_is_from": "the Materials Project"}], "energy_above_that_mixture_meV_per_atom": 52}, "structure": {"cell": {"a": 4.807, "b": 6.848, "c": 14.421}, "sites": [["La", "2a", 0, 0, 0], ["Sc", "2d", 0.5, 0, 0.5], ["Sc", "4i", 0, 0, 0.3295], ["Sc", "4j", 0.5, 0, 0.1608], ["Zn", "4h", 0, 0.2136, 0.5], ["Zn", "8l", 0, 0.2717, 0.1752]], "relaxed_in": "r²SCAN", "before_relaxation": {"source": "a calculated one from the Alexandria database", "space_group": "Immm", "cell": {"a": 4.822, "b": 6.912, "c": 14.466}, "sites": [["La", "2a", 0, 0, 0], ["Sc", "2d", 0.5, 0, 0.5], ["Sc", "4i", 0, 0, 0.3304], ["Sc", "4j", 0.5, 0, 0.1622], ["Zn", "4h", 0, 0.2178, 0.5], ["Zn", "8l", 0, 0.2683, 0.1745]]}}, "notes_on_the_results": {"notes": ["The magnetic order is undecided, since the lowest states are too close to rank with confidence. DFT often gives a metal weak moments that the real one lacks, so this one's may not be real."]}, "run_times": {"relaxation_and_ground_state": ["The learned potential PET-MAD, first guess at the structure, which DFT may not use (12 atoms): 16 s on 4 vCPUs (AMD EPYC).", "r²SCAN single point, 10 runs (12 atoms): from 13 s (135 k-points, light settings) to 43 s (135 k-points, spin-polarised, light settings) on 4 vCPUs (AMD EPYC), summing to 4.9 min.", "r²SCAN single point, 2 runs (12 atoms, 432 k-points): 9 s and 26 s (spin-polarised) on 16 vCPUs (AMD EPYC).", "r²SCAN relaxation, 2 runs (12 atoms): 19 s (432 k-points, 3 steps) and 24 s (160 k-points, spin-polarised, 5 steps) on 16 vCPUs (AMD EPYC).", "r²SCAN single point with band energies (12 atoms, 432 k-points, bands at 175 k-points, spin-polarised): 35 s on 16 vCPUs (AMD EPYC).", "Together these used 51 vCPU-minutes."]}}